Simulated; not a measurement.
{"material": "amorphous SiO₂/largely crystalline HfO₂ with an oxide layer of 75% Ho and 25% Ge", "family": "dipole layers between amorphous silica and largely crystalline hafnia", "design": {"dopant": "Ho", "codopant": "Ge", "share": 25}, "added_cations_1e14_per_cm2": {"Ge": 1.81, "Ho": 5.44}, "method": "Learned potentials made this structure. NEP89 quenched the two films, and PET-MAD relaxed them, and then, with every mass set to 25 u, melted the middle of the stack at 5000 K, held it at 3200 K for 4.5 ps, cooled it to 1400 K in 9 ps and then to 100 K, and relaxed it. r²SCAN in our DFT code at 500 eV (PAW, Γ point, dipole correction) then relaxed it for up to 12 steps, towards 0.12 eV/Å. Atoms tagged 0 stayed where the potentials put them, and those tagged 2 moved as one body. The undoped stacks' and crystalline oxides' values were calculated beforehand in our DFT code, with the same PAW files. A threshold shift is the vacuum step of a blank, which is the same stack with a layer of HfO₂, less this stack's. The learned potential is poor for open 4f shells, so it melted Y in place of Ho, and only the DFT relaxation tells the two apart. There Ho is trivalent, with its 4f electrons held in the core, so their levels are left out of the gap.", "check_against_measurements": "This method missed its check: for six elements, differences between mean shifts were 0.32 V off, where 0.25 was allowed and predicting no change gives 0.44. That supports a large change's direction, and not its size. The other quantities are unchecked. No measured shift was compared for Ge. No measured shift was compared for Ho.", "limits": "There is no silicon channel, gate metal or fixed charge, and the layer was put at the interface by hand. The potentials have no explicit long-range electrostatics. PET-MAD's energies favour large dipoles more than r²SCAN's do, so it probably exaggerates differences between layers. The slab's free faces can set its gap. The melt's height is fixed by an assumed volume for each oxide, which the added thickness mostly repeats.", "note": "This is one small glass. Its step scatters from glass to glass by 0.6 to 1.2 V, depending on the layer, so only the mean of many is a prediction. A state's shares are as our DFT code divides it among the atoms, and another division would give other shares.", "caution": "Some of these results are doubtful; see the notes after them.", "zero_of_the_shifts": "The blank only adds HfO₂ to HfO₂, which should shift nothing, yet its vacuum step lies 0.26 ± 0.05 V from that of the stack with no layer, for an unknown cause. So the zero of these shifts is unsure by about that much, and those from the blank were mostly more negative than the measured ones.", "threshold_shift_of_all_cells_V": {"mean": -0.332, "standard_error": 0.077, "cells": 127, "mean_from_the_stack_with_no_layer": -0.067}, "r2SCAN": {"vacuum_step_hafnia_less_silica_eV": -1.067, "slab_gap_eV": 4.189, "highest_filled_state_shares": {"Si": 0.0, "O": 0.96, "Hf": 0.04, "Ho": 0.0, "Ge": 0.0}, "lowest_empty_state_shares": {"Si": 0.01, "O": 0.55, "Hf": 0.29, "Ho": 0.11, "Ge": 0.04}, "threshold_shift_V": -0.716, "largest_force_left_eV_per_angstrom": 0.104, "dopants": {"Ge": {"effective_coordination_number": 4.47, "oxygen_bond_angstrom": 1.794, "share_of_its_oxygens_on_Si": 0.22, "share_of_its_oxygens_on_Hf": 0.78}, "Ho": {"effective_coordination_number": 5.81, "oxygen_bond_angstrom": 2.271, "share_of_its_oxygens_on_Si": 0.3, "share_of_its_oxygens_on_Hf": 0.77}}, "Si_O_Si_bridges": 43, "oxygens_on_one_Si": 10, "O_O_bonds": 0}, "structure_from_the_learned_potentials": {"cell_angstrom": [10.5, 10.5, 29.0], "elements": "Si Si Si O O Si O Si O O O O O Si O Si O Si O O O Si O O Si O O O O O Si Si Si O Si Si O Si O O O O Si O Si O O O O O Si Si O O O Si Si O O O Si O O Si O O O O O O O O O O Hf O Hf Hf Hf O O Hf O O O O O O Hf Hf O Hf Hf O O Hf Hf O O Hf Hf Hf O O O Hf O Hf O Hf Hf O O O O O Hf O O Hf O O O O O O O O O O Hf O O O O O Hf O O Hf O O O Hf O Ho O O Ho O O Ho O O O O Ho Ge O O O O Ge Ho Ho", "tags": "011111111000010101011101111100100011001111100111110000000001000010010111211122221121122112212122121221212111221211121122111121211211222121222221111111111111111111111", "positions_angstrom": [[6.223, 4.49, 6.497], [5.221, 4.406, 9.127], [9.18, 2.053, 10.869], [3.718, 4.798, 8.561], [4.626, 9.882, 12.429], [2.529, 5.382, 9.523], [1.052, 4.965, 9.087], [7.841, 6.717, 12.347], [3.344, 7.808, 12.94], [4.187, 0.811, 5.846], [7.568, 8.087, 5.948], [6.368, 3.982, 8.025], [7.666, 4.291, 5.749], [10.433, 7.718, 12.644], [9.73, 7.758, 7.429], [4.0, 3.878, 11.657], [4.166, 2.169, 8.04], [10.458, 0.242, 12.812], [9.373, 4.705, 7.683], [10.395, 9.085, 16.472], [1.026, 4.578, 16.386], [2.53, 2.011, 13.455], [4.89, 8.663, 6.301], [8.992, 5.48, 15.637], [5.577, 0.386, 11.56], [5.761, 5.758, 9.757], [7.436, 7.242, 10.857], [8.767, 2.702, 12.312], [3.679, 10.112, 8.14], [10.27, 10.38, 7.157], [7.418, 0.077, 9.344], [9.988, 9.17, 8.17], [6.169, 7.696, 6.757], [6.127, 0.39, 8.322], [6.165, 7.28, 9.877], [3.895, 8.588, 11.674], [9.416, 6.224, 5.4], [9.2, 7.764, 5.894], [9.901, 3.264, 10.076], [2.489, 6.995, 9.488], [4.645, 4.58, 12.938], [6.536, 6.591, 13.34], [1.587, 8.218, 10.048], [8.571, 9.499, 8.848], [10.389, 3.931, 8.696], [2.603, 9.186, 10.857], [8.105, 1.497, 9.782], [5.04, 3.486, 10.459], [0.452, 7.624, 11.091], [10.083, 0.724, 11.303], [9.216, 4.729, 6.053], [3.746, 9.859, 6.52], [6.428, 7.874, 8.38], [5.076, 3.48, 5.891], [2.205, 9.547, 5.979], [0.645, 10.102, 5.823], [0.906, 2.618, 6.154], [0.977, 9.071, 8.791], [0.717, 1.18, 5.352], [4.926, 8.01, 10.605], [3.995, 2.358, 6.42], [5.842, 6.102, 6.459], [2.51, 2.918, 6.028], [4.596, 0.791, 8.803], [4.559, 0.89, 10.388], [0.59, 2.769, 7.774], [10.373, 3.712, 5.477], [5.623, 6.798, 17.895], [10.183, 8.895, 5.128], [6.757, 10.075, 10.761], [2.842, 4.831, 11.027], [8.724, 5.39, 12.427], [9.79, 4.688, 22.05], [6.195, 1.471, 12.562], [7.543, 2.141, 13.853], [6.742, 3.382, 18.025], [1.041, 0.553, 22.343], [6.29, 8.462, 23.439], [2.786, 3.215, 23.442], [6.29, 9.936, 22.05], [3.222, 8.78, 18.146], [9.887, 1.992, 19.702], [6.289, 1.963, 21.857], [1.08, 0.802, 20.164], [1.224, 5.96, 20.182], [4.538, 1.918, 23.815], [1.04, 1.924, 23.815], [1.073, 1.278, 16.322], [6.194, 1.988, 19.542], [9.789, 3.217, 23.442], [2.791, 9.938, 22.056], [9.627, 7.396, 19.723], [6.286, 3.214, 23.441], [8.994, 2.748, 15.401], [1.04, 7.172, 23.815], [9.793, 8.466, 23.444], [4.032, 7.5, 16.593], [2.79, 1.966, 21.856], [4.262, 2.758, 16.426], [4.539, 0.552, 22.341], [4.537, 5.8, 22.335], [5.012, 0.911, 16.07], [6.293, 7.212, 21.853], [4.502, 6.053, 20.186], [8.035, 1.919, 23.813], [8.357, 4.01, 16.778], [9.734, 0.721, 18.22], [2.761, 2.24, 19.778], [8.04, 7.169, 23.808], [1.039, 5.805, 22.339], [6.39, 7.308, 19.703], [1.036, 4.366, 23.868], [7.983, 1.355, 20.172], [2.859, 6.21, 17.964], [4.441, 9.426, 15.82], [4.538, 4.36, 23.863], [0.913, 4.763, 18.517], [0.986, 3.305, 19.983], [9.796, 1.968, 21.858], [2.79, 8.464, 23.442], [6.846, 0.982, 15.39], [3.454, 1.198, 14.549], [8.016, 8.446, 19.314], [4.533, 0.787, 20.273], [8.038, 4.361, 23.864], [8.012, 6.05, 20.223], [9.792, 9.938, 22.055], [4.605, 3.234, 19.741], [3.044, 0.788, 18.301], [6.289, 4.685, 22.05], [2.828, 7.304, 19.722], [1.448, 0.854, 13.111], [4.541, 7.167, 23.808], [2.788, 7.215, 21.855], [9.8, 7.218, 21.856], [2.324, 7.741, 15.628], [8.038, 5.8, 22.337], [4.806, 8.692, 19.956], [2.786, 4.688, 22.053], [8.039, 0.55, 22.342], [4.542, 9.608, 23.867], [8.038, 9.61, 23.867], [1.042, 9.614, 23.872], [2.172, 2.884, 16.182], [0.412, 6.591, 13.707], [0.256, 6.978, 16.034], [9.623, 3.589, 18.28], [9.258, 0.586, 13.833], [9.437, 0.49, 16.097], [5.657, 0.472, 18.044], [1.735, 3.24, 14.155], [10.017, 4.534, 13.867], [8.835, 7.945, 12.811], [10.116, 6.346, 18.086], [3.311, 2.49, 12.15], [6.767, 3.907, 14.602], [2.727, 9.379, 14.248], [4.314, 10.068, 18.931], [0.494, 9.2, 13.137], [4.812, 5.861, 15.534], [2.575, 3.543, 18.141], [0.944, 8.416, 19.581], [5.699, 5.266, 14.145], [1.137, 10.054, 18.155], [4.667, 4.626, 18.048]]}, "structure_after_r2SCAN": {"cell_angstrom": [10.5, 10.5, 29.0], "elements": "Si Si Si O O Si O Si O O O O O Si O Si O Si O O O Si O O Si O O O O O Si Si Si O Si Si O Si O O O O Si O Si O O O O O Si Si O O O Si Si O O O Si O O Si O O O O O O O O O O Hf O Hf Hf Hf O O Hf O O O O O O Hf Hf O Hf Hf O O Hf Hf O O Hf Hf Hf O O O Hf O Hf O Hf Hf O O O O O Hf O O Hf O O O O O O O O O O Hf O O O O O Hf O O Hf O O O Hf O Ho O O Ho O O Ho O O O O Ho Ge O O O O Ge Ho Ho", "tags": "011111111000010101011101111100100011001111100111110000000001000010010111211122221121122112212122121221212111221211121122111121211211222121222221111111111111111111111", "positions_angstrom": [[6.223, 4.49, 6.497], [5.189, 4.412, 9.077], [9.063, 2.095, 10.618], [3.696, 4.752, 8.459], [4.671, 9.966, 12.399], [2.55, 5.424, 9.414], [1.063, 4.979, 9.054], [7.903, 6.651, 12.298], [3.447, 7.894, 12.944], [4.187, 0.811, 5.846], [7.568, 8.087, 5.948], [6.368, 3.982, 8.025], [7.666, 4.291, 5.749], [10.442, 7.9, 12.514], [9.73, 7.758, 7.429], [4.011, 3.987, 11.577], [4.166, 2.169, 8.04], [10.375, 0.47, 12.66], [9.373, 4.705, 7.683], [10.297, 9.617, 16.255], [1.019, 4.957, 16.074], [2.45, 2.228, 13.286], [4.89, 8.663, 6.301], [8.966, 5.936, 15.558], [5.59, 0.559, 11.597], [5.597, 5.807, 9.711], [7.567, 7.01, 10.73], [8.251, 2.688, 11.849], [3.679, 10.112, 8.14], [10.27, 10.38, 7.157], [7.449, 0.139, 9.278], [9.988, 9.17, 8.17], [6.169, 7.696, 6.757], [6.127, 0.39, 8.322], [6.234, 7.238, 9.856], [4.026, 8.621, 11.662], [9.416, 6.224, 5.4], [9.2, 7.764, 5.894], [9.92, 3.345, 10.09], [2.547, 7.038, 9.327], [4.66, 4.595, 12.909], [6.517, 6.7, 13.181], [1.682, 8.235, 9.985], [8.571, 9.499, 8.848], [10.389, 3.931, 8.696], [2.726, 9.163, 10.806], [8.227, 1.56, 9.349], [5.068, 3.52, 10.426], [0.533, 7.672, 11.017], [9.997, 0.838, 11.134], [9.216, 4.729, 6.053], [3.746, 9.859, 6.52], [6.428, 7.874, 8.38], [5.076, 3.48, 5.891], [2.205, 9.547, 5.979], [0.645, 10.102, 5.823], [0.906, 2.618, 6.154], [0.977, 9.071, 8.791], [0.717, 1.18, 5.352], [5.146, 8.111, 10.658], [3.995, 2.358, 6.42], [5.842, 6.102, 6.459], [2.51, 2.918, 6.028], [4.596, 0.791, 8.803], [4.567, 0.939, 10.381], [0.59, 2.769, 7.774], [10.373, 3.712, 5.477], [5.579, 7.347, 17.632], [10.183, 8.895, 5.128], [6.89, 10.403, 10.818], [2.932, 5.019, 10.946], [8.763, 5.335, 12.608], [9.742, 5.249, 21.752], [5.968, 1.636, 12.726], [7.531, 2.543, 13.654], [6.623, 3.936, 17.841], [0.993, 1.114, 22.045], [6.242, 9.023, 23.142], [2.738, 3.776, 23.144], [6.242, 10.496, 21.753], [3.159, 9.303, 17.866], [9.811, 2.541, 19.408], [6.241, 2.524, 21.559], [1.025, 1.353, 19.873], [1.165, 6.485, 19.89], [4.49, 2.48, 23.517], [0.991, 2.484, 23.517], [1.004, 1.742, 16.143], [6.122, 2.511, 19.272], [9.741, 3.778, 23.144], [2.743, 10.499, 21.759], [9.586, 7.937, 19.441], [6.238, 3.775, 23.144], [9.025, 3.208, 15.129], [0.992, 7.732, 23.518], [9.744, 9.027, 23.146], [3.978, 7.933, 16.349], [2.742, 2.527, 21.559], [4.278, 3.056, 16.118], [4.491, 1.113, 22.044], [4.489, 6.361, 22.038], [5.067, 1.262, 15.739], [6.244, 7.773, 21.555], [4.464, 6.572, 19.883], [7.987, 2.48, 23.516], [8.174, 4.439, 16.471], [9.665, 1.208, 17.998], [2.696, 2.765, 19.5], [7.992, 7.73, 23.511], [0.991, 6.366, 22.042], [6.355, 7.896, 19.421], [0.987, 4.927, 23.571], [7.917, 1.897, 19.882], [2.801, 6.718, 17.717], [4.467, 9.769, 15.527], [4.49, 4.921, 23.565], [0.853, 5.268, 18.19], [0.929, 3.846, 19.659], [9.747, 2.529, 21.561], [2.742, 9.025, 23.144], [6.99, 1.39, 15.288], [3.379, 1.416, 14.347], [7.984, 9.01, 19.039], [4.47, 1.305, 19.976], [7.99, 4.922, 23.567], [7.969, 6.608, 19.921], [9.744, 10.499, 21.758], [4.536, 3.744, 19.532], [2.962, 1.317, 18.035], [6.24, 5.246, 21.752], [2.743, 7.845, 19.441], [1.355, 1.083, 12.964], [4.493, 7.728, 23.511], [2.74, 7.776, 21.557], [9.752, 7.778, 21.558], [2.216, 8.257, 15.464], [7.99, 6.361, 22.04], [4.754, 9.228, 19.682], [2.738, 5.249, 21.756], [7.991, 1.111, 22.044], [4.494, 10.17, 23.569], [7.99, 10.171, 23.57], [0.994, 10.175, 23.574], [2.228, 3.24, 16.008], [0.486, 6.899, 13.646], [0.14, 7.585, 15.813], [9.526, 4.103, 17.971], [9.221, 0.964, 13.654], [9.33, 0.984, 15.912], [5.59, 0.935, 17.744], [1.747, 3.515, 13.968], [10.319, 4.848, 14.062], [8.833, 7.967, 12.646], [10.142, 6.905, 17.816], [3.205, 2.635, 11.952], [6.709, 4.231, 14.662], [2.742, 9.674, 13.981], [4.243, 10.588, 18.638], [0.391, 9.429, 12.961], [4.687, 6.172, 15.401], [2.595, 4.085, 17.872], [0.904, 8.964, 19.317], [5.599, 5.502, 14.076], [1.082, 10.6, 17.888], [4.614, 5.208, 17.95]]}, "notes_on_the_results": {"known_limit": "Where our DFT code holds a lanthanide's 4f shell in the core, it uses pslibrary's PAW files with an added f projector. That projector was set by agreement with VASP, so a repeat in VASP isn't wholly independent. "}, "run_times": ["melt and quench of 2 cells with the learned potential PET-MAD, 64 runs (165 atoms): 2,125 to 6,753 s each on 4 vCPUs (AMD EPYC, Intel Xeon).", "r²SCAN relaxation in our DFT code, 128 runs (165 atoms): 125 to 867 s each on 16 vCPUs (AMD EPYC, Intel Xeon).", "HSE06 single point in our DFT code, 4 runs (165 atoms): 452 to 1,089 s each on 16 vCPUs (AMD EPYC, Intel Xeon)."]}